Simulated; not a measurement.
{"series": "Binding of C₂H₈N₂, to give Cu(II) with n × ethylenediamine, at a net charge of +2", "what_changes": "the number of ligands, n", "about": "These values are gathered from the members' own records, and the series may have further members that aren't given here. A pair of members is compared in the methods that have both. The methods disagree on it if two put it in opposite orders, each by more than any stated margin, and it's otherwise too close to tell if one is within that margin. Signs are counted likewise. A percentage is null where the mean size is within the margin. Agreement between methods doesn't show that they're right.", "quantities": [{"quantity": "log₁₀ K of binding, with 12 outer waters", "methods_and_checks": ["Single points in def2-TZVPD and SMD water, with any CCSD(T) in a local approximation (DLPNO) and near its basis limit, on B3LYP-D4's structures and vibrations of the lowest forms that a learned potential proposed, at 25 °C. Any CCSD(T) has ωB97M-V's outer waters. All methods share their arrangements, which scatter by about 6 kJ/mol a solute, so small differences between members may be chance. Against 553 binding constants that were measured, or follow from measured constants, ωB97M-V's values with 12 outer waters were 2.5 powers of ten off on average (50% of their mean size), with a mean error of +1.8. The other methods' average misses were: PBE0-D3(BJ) 3.3, r²SCAN-D4 2.9, CCSD(T) 2.5 (on 131). Between like-charged cases that differ only in the ion or the ligand, the 2741 changes were off by 67% of their measured mean size, and 92% of the 1754 of a power of ten or more had the right sign. Within one oxidation state, the 2708 changes were off by 67% of their measured mean size, and 92% of the 1736 of a power of ten or more had the right sign. The check of ωB97M-V, whose marks were 2 powers of ten, 50% and 85%, was missed."], "members": [{"member": "n = 1", "note": "[Cu(H₂O)₆]²⁺ + C₂H₈N₂ ⇌ [Cu(C₂H₈N₂)(H₂O)₃]²⁺ + 3 H₂O. Its record lists a doubt.", "ωB97M-V": 14.0, "PBE0-D3(BJ)": 17.1, "r²SCAN-D4": 15.4}, {"member": "n = 2", "note": "[Cu(C₂H₈N₂)(H₂O)₃]²⁺ + C₂H₈N₂ ⇌ [Cu(C₂H₈N₂)₂(H₂O)]²⁺ + 2 H₂O. Its record lists a doubt.", "ωB97M-V": 12.0, "PBE0-D3(BJ)": 11.9, "r²SCAN-D4": 10.6}, {"member": "n = 3", "note": "[Cu(C₂H₈N₂)₂(H₂O)]²⁺ + C₂H₈N₂ ⇌ [Cu(C₂H₈N₂)₃]²⁺ + H₂O. Its record lists a doubt.", "ωB97M-V": 0.9, "PBE0-D3(BJ)": -0.4, "r²SCAN-D4": -2.1}], "agreement": {"margin": 0.5, "all methods": {"on_each_member's_sign": {"agree": 2, "disagree": 1}, "on_each_pair's_order": {"agree": 3, "disagree": 0}}, "PBE0-D3(BJ) against ωB97M-V": {"on_each_member's_sign": {"agree": 2, "disagree": 0, "too_close_to_tell": 1}, "on_each_pair's_order": {"agree": 3, "disagree": 0}, "mean_difference": 0.567, "mean_absolute_difference_as_percent_of_the_mean_size": 16.7, "mean_absolute_difference_in_changes_between_members_as_percent_of_their_mean_size": 33.6}, "r²SCAN-D4 against ωB97M-V": {"on_each_member's_sign": {"agree": 2, "disagree": 1}, "on_each_pair's_order": {"agree": 3, "disagree": 0}, "mean_difference": -1.0, "mean_absolute_difference_as_percent_of_the_mean_size": 21.6, "mean_absolute_difference_in_changes_between_members_as_percent_of_their_mean_size": 33.6}}}, {"quantity": "log₁₀ K of binding, with no outer waters", "methods_and_checks": ["Single points in def2-TZVPD and SMD water, with any CCSD(T) in a local approximation (DLPNO) and near its basis limit, on B3LYP-D4's structures and vibrations of the lowest forms that a learned potential proposed, at 25 °C. Each species' form was chosen by ωB97M-V, allowing for outer waters, and so needn't be its lowest without them, or in another method. Against 553 binding constants that were measured, or follow from measured constants, ωB97M-V's values with no outer waters were 9.3 powers of ten off on average (185% of their mean size), with a mean error of +9.3. The other methods' average misses were: PBE0-D3(BJ) 10.0, r²SCAN-D4 10.1, LC-ωPBE-D3(BJ) 10.4, CCSD(T) 9.1 (on 188). Between like-charged cases that differ only in the ion or the ligand, the 2741 changes were off by 121% of their measured mean size, and 93% of the 1754 of a power of ten or more had the right sign. Within one oxidation state, the 2708 changes were off by 120% of their measured mean size, and 93% of the 1736 of a power of ten or more had the right sign. The check of ωB97M-V, whose marks were 2 powers of ten, 50% and 85%, was missed."], "members": [{"member": "n = 1", "note": "[Cu(H₂O)₆]²⁺ + C₂H₈N₂ ⇌ [Cu(C₂H₈N₂)(H₂O)₃]²⁺ + 3 H₂O. Its record lists a doubt.", "ωB97M-V": 18.2, "PBE0-D3(BJ)": 20.2, "r²SCAN-D4": 19.8, "LC-ωPBE-D3(BJ)": 22.7}, {"member": "n = 2", "note": "[Cu(C₂H₈N₂)(H₂O)₃]²⁺ + C₂H₈N₂ ⇌ [Cu(C₂H₈N₂)₂(H₂O)₂]²⁺ + H₂O. Its record lists a doubt.", "ωB97M-V": 15.0, "PBE0-D3(BJ)": 16.0, "r²SCAN-D4": 15.5, "LC-ωPBE-D3(BJ)": 17.3}, {"member": "n = 3", "note": "[Cu(C₂H₈N₂)₂(H₂O)₂]²⁺ + C₂H₈N₂ ⇌ [Cu(C₂H₈N₂)₃]²⁺ + 2 H₂O. Its record lists a doubt.", "ωB97M-V": 1.9, "PBE0-D3(BJ)": 2.4, "r²SCAN-D4": 1.2, "LC-ωPBE-D3(BJ)": 3.1}], "agreement": {"margin": 0.5, "all methods": {"on_each_member's_sign": {"agree": 3, "disagree": 0}, "on_each_pair's_order": {"agree": 3, "disagree": 0}}, "PBE0-D3(BJ) against ωB97M-V": {"on_each_member's_sign": {"agree": 3, "disagree": 0}, "on_each_pair's_order": {"agree": 3, "disagree": 0}, "mean_difference": 1.17, "mean_absolute_difference_as_percent_of_the_mean_size": 10.0, "mean_absolute_difference_in_changes_between_members_as_percent_of_their_mean_size": 9.2}, "r²SCAN-D4 against ωB97M-V": {"on_each_member's_sign": {"agree": 3, "disagree": 0}, "on_each_pair's_order": {"agree": 3, "disagree": 0}, "mean_difference": 0.467, "mean_absolute_difference_as_percent_of_the_mean_size": 8.0, "mean_absolute_difference_in_changes_between_members_as_percent_of_their_mean_size": 14.1}, "LC-ωPBE-D3(BJ) against ωB97M-V": {"on_each_member's_sign": {"agree": 3, "disagree": 0}, "on_each_pair's_order": {"agree": 3, "disagree": 0}, "mean_difference": 2.67, "mean_absolute_difference_as_percent_of_the_mean_size": 22.8, "mean_absolute_difference_in_changes_between_members_as_percent_of_their_mean_size": 20.2}}}, {"quantity": "the product's shortest bond from the centre to that ligand, in Å", "methods_and_checks": ["B3LYP-D4 in C-PCM water, with no outer waters. Each species' form was chosen by ωB97M-V, allowing for outer waters, and so needn't be its lowest without them, or in another method."], "members": [{"member": "n = 1", "note": "In [Cu(C₂H₈N₂)(H₂O)₃]²⁺.", "B3LYP-D4": 2.013}, {"member": "n = 2", "note": "In [Cu(C₂H₈N₂)₂(H₂O)₂]²⁺.", "B3LYP-D4": 2.05}, {"member": "n = 3", "note": "In [Cu(C₂H₈N₂)₃]²⁺.", "B3LYP-D4": 2.08}]}]}